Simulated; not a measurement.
{"formula": "Pd3Zn2Al", "space_group": "P-3m1", "property": "optical response and colour of a metal", "method": {"name": "r²SCAN", "program": "dft", "known_error": "In our tests on 21 metals, its reflectance near 633 nm missed the measured one by 4 percentage points in the median, but by 19 to 28 in copper, TiN and AuAl₂, and in an earlier test by 38 in VN."}, "notes": ["The spectrum is that of independent particles, without local fields or spin–orbit coupling. The free electrons' damping isn't calculated, but taken as 0.1 eV. The transitions between bands are smeared by 0.1 eV, and their lifetimes, which would smooth peaks and dips, are left out.", "A reflectance is a flat surface's at normal incidence, and the colour is that of its mirror reflection in daylight. They and ε are means over polarisations. The film is free-standing and has that mean ε, and the sunlight is AM1.5G. The sphere is far smaller than the wavelength, and a value for a range is a mean over photon energy.", "The lowest plasmon is taken as the first energy at which ε₁ rises through zero with an ε₂ under 2, or under 5 if that zero is sharp. The strongest peak of energy loss can lie far higher. Over 8 eV ε₁ often grazes zero, so the plasmon can be many eV wide, and another zero could have counted. Its energy hasn't been tested against measurement."], "structure": {"cell": {"a": 4.293, "c": 5.266}, "sites": [["Pd", "1a", 0, 0, 0], ["Pd", "2d", "1/3", "2/3", 0.3412], ["Zn", "2d", "1/3", "2/3", 0.8397], ["Al", "1b", 0, 0, 0.5]], "relaxed_in": "r²SCAN", "starting_structure": "a calculated one from the Alexandria database"}, "values": {"unscreened_plasma_energy_of_free_electrons_eV": 7.82, "least_unscreened_plasma_energy_over_polarisations_eV": 7.65, "polarisation_of_plasmon_and_onset": "none, as they are those of the mean ε", "lowest_plasmon_eV": 15.51, "interband_onset_eV": null, "reflectance_percent": {"450 nm": 38, "550 nm": 56, "633 nm": 76, "650 nm": 79}, "permittivity_at_633_nm": {"ε1": -8.4, "ε2": 4.3}, "interband_ε2": {"0.5 eV": 34, "0.75 eV": 10, "1 eV": 4.9, "1.25 eV": 3.0, "1.5 eV": 2.3, "2 eV": 3.7, "3 eV": 6.1, "5 eV": 8.1}, "plasmonic_quality_−ε1/ε2_at_633_nm": 1.9, "colour_CIELAB": {"L*": 81, "a*": 8, "b*": 21, "C*": 22}, "sunlight_absorbed_by_an_opaque_piece_percent": 25, "daylight_through_a_10_nm_film_percent": 56, "width_of_hyperbolic_range_eV": 0.0, "absorption_of_a_small_sphere_in_water_um2_per_um3": {"400 to 700 nm": 37, "700 to 1350 nm": 1.7}, "mean_interband_ε2_from_800_to_2500_nm": 8.2}, "ground_state": {"method": "r²SCAN", "program": "dft", "energy_above_hull_meV_per_atom": 13, "magnetic_order": "none"}, "notes_on_the_results": {"notes": ["The free electrons' plasma energy is 7.82 eV (7.9 across c and 7.6 along c). The mean ε₁ first rises through zero at 3.26 eV, but with an ε₂ of 5.9 that is too damped to count as a plasmon. The lowest zero that is sharp, or has little loss, is the plasmon at 15.51 eV.", "Up to 8 eV, the mean ε₂ of the transitions between bands has a local peak of 8.1 at 5.0 eV. It is already over 1 at 0.3 eV, the lowest energy that is looked at, so no onset is given. A clear window, in which it stays under 1 just above the plasmon, is looked for only where the plasmon lies under 5 eV.", "Between 0.5 and 5 eV, a small sphere of it in water absorbs with its most prominent peak at 2.36 eV, where its cross-section for each volume is 49 μm² per μm³ and ε is −3.3 + 5.2i. The sphere's plasmon needs ε₁ near −3.5 and a small ε₂.", "From 6.14 eV to 6.22 eV, ε₁ is negative for one polarisation and positive for another, and that is the widest of several such stretches. But to count as hyperbolic it has to be larger in size than ε₂ in both, and no such range is 0.05 eV wide. Within that stretch it comes nearest at 6.18 eV, where ε is −0.04 + 5.0i across c and 0.03 + 5.1i along c."]}, "run_times": {"this_property": ["r²SCAN single point with independent-particle optics (6 atoms, 800 k-points, 85 bands, k·p interpolation between the k-points): 77 s on 4 vCPUs (AMD EPYC)."]}}